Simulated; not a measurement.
{"formula": "C13H16O4S2", "space_group": "P2_1", "property": "effective masses", "method": {"name": "r²SCAN+rVV10 without spin–orbit coupling or phonons, as the bare bands' conductivity masses, averaged over each edge's carriers at 300 K", "program": "The DFT code and BoltzTraP2 26.3.1"}, "notes": ["A carrier's mass is the harmonic mean over directions.", "The distance to the next band is the least at one k-point, among the states within 0.1 eV of the edge.", "Values are capped at 50 mₑ. A heavier mass is only rough, and the interpolation's noise can make it far too light.", "Coordinates of k are in the reciprocal axes of the conventional cell.", "The remaining notes are on the crystal's structure and ground state.", "In a crystal of molecules, the gap in r²SCAN+rVV10 was typically 35 to 45% narrower than by G₀W₀ in our tests."], "caution": "Some of these results are doubtful; see the notes after them.", "values": {"electron_mass_mₑ": 11, "electron_masses_by_direction_mₑ": {"along b": 4.0, "at 10° from a": "over 50", "at 10° from the normal to the ab plane": "over 50"}, "electron_density_of_states_mass_mₑ": 14, "effective_density_of_conduction_states_at_300_K_per_cm3": 1.3e+21, "conduction_bottom_at": "near k = (0.5, 0.45, −0.5)", "distance_to_the_next_conduction_band_eV": 0.0, "hole_mass_mₑ": 11, "hole_masses_by_direction_mₑ": {"along b": 6.5, "at 19° from a": 14, "at 19° from the normal to the ab plane": 26}, "hole_density_of_states_mass_mₑ": 15, "effective_density_of_valence_states_at_300_K_per_cm3": 1.4e+21, "valence_top_at": "near k = (0.49, 0.43, −0.07)", "distance_to_the_next_valence_band_eV": 0.0}, "structure": {"cell": {"a": 9.822, "b": 5.76, "c": 12.212, "beta": 104.16}, "sites": [["C", "2a", 0.0095, 0, 0.3153], ["C", "2a", 0.0232, 0.8528, 0.7951], ["C", "2a", 0.0427, 0.139, 0.2324], ["C", "2a", 0.0914, 0.5713, 0.6293], ["C", "2a", 0.1223, 0.9279, 0.7393], ["C", "2a", 0.1564, 0.7854, 0.6575], ["C", "2a", 0.2673, 0.4228, 0.9605], ["C", "2a", 0.3263, 0.5098, 0.2768], ["C", "2a", 0.377, 0.5261, 0.1854], ["C", "2a", 0.4321, 0.4081, 0.3739], ["C", "2a", 0.4528, 0.8136, 0.6819], ["C", "2a", 0.4685, 0.5538, 0.7017], ["C", "2a", 0.4734, 0.9462, 0.7951], ["H", "2a", 0.0031, 0.4611, 0.1405], ["H", "2a", 0.0629, 0.8363, 0.3382], ["H", "2a", 0.119, 0.0785, 0.188], ["H", "2a", 0.1198, 0.4635, 0.5657], ["H", "2a", 0.1714, 0.0964, 0.7575], ["H", "2a", 0.1999, 0.2902, 0.9833], ["H", "2a", 0.2179, 0.4976, 0.8783], ["H", "2a", 0.2238, 0.5675, 0.2831], ["H", "2a", 0.3711, 0.3539, 0.9617], ["H", "2a", 0.3903, 0.4877, 0.7437], ["H", "2a", 0.3879, 0.273, 0.4178], ["H", "2a", 0.4048, 0.0978, 0.7884], ["H", "2a", 0.4277, 0.0207, 0.2431], ["H", "2a", 0.4528, 0.8361, 0.862], ["H", "2a", 0.4583, 0.4587, 0.6231], ["H", "2a", 0.4707, 0.5451, 0.4358], ["O", "2a", 0.1498, 0.7277, 0.0693], ["O", "2a", 0.2737, 0.1301, 0.5764], ["O", "2a", 0.2719, 0.7407, 0.487], ["O", "2a", 0.3786, 0.8264, 0.0281], ["S", "2a", 0.2867, 0.6537, 0.0588], ["S", "2a", 0.2842, 0.88, 0.5876]], "relaxed_in": "r²SCAN+rVV10", "starting_structure": "a measured one from the Crystallography Open Database"}, "ground_state": {"method": "r²SCAN+rVV10", "program": "dft", "energy_above_hull_meV_per_atom": 204, "magnetic_order": "none"}, "notes_on_the_results": {"notes": ["The conduction band comes within 0.02 eV of its bottom at a point near k = (0.49, 0.43, −0.07) too.", "Electrons, whose edge lies at a point near k = (0.5, 0.45, −0.5): 4.05 mₑ along b, 71 at 10° from a and 280 at 10° from the normal to the ab plane, with a harmonic mean of 11.3. Their band comes within 0.02 eV of that edge at a point near k = (0.49, 0.43, −0.07), where the gap counts as direct. Their density-of-states mass, with all bands and valleys, is 14.0 mₑ. At the edge's own wavevector, the next band lies 0.02 eV higher. Among the states within 0.1 eV of the edge, that vertical distance falls to zero.", "HSE06 puts the conduction bottom near k = (0.5, 0.46, −0.42), so the electrons' masses may differ from these.", "HSE06 puts the valence top at zone-boundary point k = (0, 0.5, 0.5), so the holes' masses may differ from these."], "on_the_method": {"known_error": "We have no test on crystals of molecules or on bands as narrow as its electrons' and holes', whose masses depend strongly on the functional, and whose real carriers often hop as small polarons."}}, "run_times": {"this_property": ["r²SCAN+rVV10 single point with band energies, 6 runs (70 atoms, 18 k-points): from 15 s (bands at 2 k-points) to 8.4 min (bands at 320 k-points) on 16 vCPUs (Intel Xeon), summing to 21 min.", "BoltzTraP2, band interpolation and Boltzmann transport (70 atoms, 12 bands, 353 irreducible k-points): 4 s on 4 vCPUs (AMD EPYC).", "Together these used 5.5 vCPU-hours."]}}